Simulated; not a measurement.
{"formula": "Ca3Pd", "space_group": "Pnma", "property": "optical response and colour of a metal", "method": {"name": "r²SCAN", "program": "dft", "known_error": "In our tests on 21 metals, its reflectance near 633 nm missed the measured one by 4 percentage points in the median, but by 19 to 28 in copper, TiN and AuAl₂, and in an earlier test by 38 in VN."}, "notes": ["The spectrum is that of independent particles, without local fields or spin–orbit coupling. The free electrons' damping isn't calculated, but taken as 0.1 eV. The transitions between bands are smeared by 0.1 eV, and their lifetimes, which would smooth peaks and dips, are left out.", "A reflectance is a flat surface's at normal incidence, and the colour is that of its mirror reflection in daylight. They and ε are means over polarisations. The film is free-standing and has that mean ε, and the sunlight is AM1.5G. The sphere is far smaller than the wavelength, and a value for a range is a mean over photon energy.", "The lowest plasmon is taken as the first energy at which ε₁ rises through zero with an ε₂ under 2, or under 5 if that zero is sharp. The strongest peak of energy loss can lie far higher. Over 8 eV ε₁ often grazes zero, so the plasmon can be many eV wide, and another zero could have counted. Its energy hasn't been tested against measurement."], "structure": {"cell": {"a": 7.716, "b": 9.801, "c": 6.662}, "sites": [["Ca", "4c", 0.0426, 0.25, 0.1456], ["Ca", "8d", 0.1698, 0.0676, 0.6654], ["Pd", "4c", 0.3775, 0.25, 0.9532]], "relaxed_in": "r²SCAN", "starting_structure": "a calculated one from the Materials Project"}, "values": {"unscreened_plasma_energy_of_free_electrons_eV": 2.72, "least_unscreened_plasma_energy_over_polarisations_eV": 2.4, "polarisation_of_plasmon_and_onset": "along c", "lowest_plasmon_eV": 9.33, "interband_onset_eV": null, "reflectance_percent": {"450 nm": 52, "550 nm": 67, "633 nm": 71, "650 nm": 71}, "permittivity_at_633_nm": {"ε1": -9.1, "ε2": 6.8}, "interband_ε2": {"0.5 eV": 81, "0.75 eV": 46, "1 eV": 29, "1.25 eV": 19, "1.5 eV": 13, "2 eV": 6.3, "3 eV": 3.2, "5 eV": 2.6}, "plasmonic_quality_−ε1/ε2_at_633_nm": 1.3, "colour_CIELAB": {"L*": 86, "a*": -3, "b*": 14, "C*": 14}, "sunlight_absorbed_by_an_opaque_piece_percent": 32, "daylight_through_a_10_nm_film_percent": 55, "width_of_hyperbolic_range_eV": 0.0, "absorption_of_a_small_sphere_in_water_um2_per_um3": {"400 to 700 nm": 54, "700 to 1350 nm": 5.9}, "mean_interband_ε2_from_800_to_2500_nm": 33}, "ground_state": {"method": "r²SCAN", "program": "dft", "energy_above_hull_meV_per_atom": 0, "magnetic_order": "none"}, "notes_on_the_results": {"notes": ["The free electrons' plasma energy is 2.72 eV (2.8 along a, 2.4 along b and 2.9 along c). The plasmon is given for light polarised along c, where the crystal conducts best. That polarisation's ε₁ first rises through zero at 5.35 eV, but with an ε₂ of 2.3 that is too damped to count as a plasmon. With such a loss a zero counts only if its width is under a fifth of its energy, and this one's width is more than that energy. The lowest zero that is sharp, or has little loss, is the plasmon at 9.33 eV.", "Up to 8 eV, the mean ε₂ of the transitions between bands has a local peak of 4.0 at 3.8 eV. For light polarised along c, the ε₂ of the transitions between bands is already over 1 at 0.3 eV, the lowest energy that is looked at, so no onset is given. A clear window, in which it stays under 1 just above the plasmon, is looked for only where the plasmon lies under 5 eV.", "At 633 nm, depending on the polarisation, it reflects 65% along a, 74% along b and 74% along c, a contrast of 9 points.", "Between 0.5 and 5 eV, a small sphere of it in water absorbs with its most prominent peak at 2.70 eV, where its cross-section for each volume is 102 μm² per μm³ and ε is −3.2 + 2.3i for the polarisation that absorbs most. The sphere's plasmon needs ε₁ near −3.5 and a small ε₂.", "From 5.36 eV to 5.96 eV, ε₁ is negative for one polarisation and positive for another. But to count as hyperbolic it has to be larger in size than ε₂ in both, and no such range is 0.05 eV wide. Within that stretch it comes nearest at 5.68 eV, where ε is −0.39 + 3.0i along a, −0.13 + 2.3i along b and 0.20 + 2.4i along c."]}, "run_times": {"this_property": ["r²SCAN single point with independent-particle optics (16 atoms, 120 k-points, 215 empty bands): 48 min on 16 vCPUs (AMD EPYC)."]}}